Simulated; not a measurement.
{"formula": "ZnSnP14", "space_group": "Pnma", "property": "point defect", "of": {"defect": "O on P's site", "site": ["P", "8d", 0.1434, 0.0523, 0.1242]}, "method": {"name": "HSE06 supercell at one k-point, with the atoms held where r²SCAN left them after a search in PBEsol, and corrected for its size", "program": "VASP 6.6.1, with our DFT code for the band gap and the permittivities, and pydefect 0.10.1 for the correction", "known_error": "Twenty donors' levels were 0.13 eV from measured ones on average, but the eight deeper than 0.1 eV were 0.3 off and the worst 1.2."}, "notes": ["VASP then ran HSE06 on three of the defect's structures and on the perfect cell, with the atoms held. Those are the states that were stable in r²SCAN or might become so, and the hybrid hasn't tested any other charge. The valence-band top is the perfect cell's highest level, moved by r²SCAN's step from its k-point to the true top, and the gap of 1.9 eV is HSE06's by our DFT code. These values leave out spin–orbit coupling, which hardly changes the ground state's gap.", "Only the nearest neighbours are listed, so longer bonds may be left out.", "The remaining notes are on the crystal's structure and ground state.", "The gap in r²SCAN is typically 20 to 30% too narrow, by our tests."], "values": {"host_band_gap_eV": 1.89, "stable_charges": [1, -1], "transition_levels": [{"charges": "+1/-1", "above_valence_band_eV": 1.29, "below_conduction_band_eV": 0.59}]}, "structure": {"cell": {"a": 12.928, "b": 9.809, "c": 10.717}, "sites": [["Zn", "4c", 0.1728, 0.25, -0.0061], ["Sn", "4c", 0.3252, 0.25, 0.5936], ["P", "4c", 0.0262, 0.25, 0.8453], ["P", "4c", 0.0951, 0.25, 0.3946], ["P", "4c", 0.3168, 0.25, 0.8468], ["P", "4c", 0.4516, 0.25, 0.2228], ["P", "8d", 0.0239, 0.5776, 0.8521], ["P", "8d", 0.0573, 0.0825, 0.7135], ["P", "8d", 0.0874, 0.5773, 0.4101], ["P", "8d", 0.1434, 0.0523, 0.1242], ["P", "8d", 0.1869, 0.0785, 0.3204]], "relaxed_in": "r²SCAN", "starting_structure": "a calculated one from the Materials Project"}, "ground_state": {"method": "r²SCAN", "program": "our DFT code", "energy_above_hull_meV_per_atom": 0, "magnetic_order": "none"}, "notes_on_the_results": {"notes": ["Charges from +1 to −1 were calculated, in a supercell of 64 atoms whose images lie 9.8 Å apart. There, at one mean-value k-point, away from Γ, VASP relaxed 14 defect structures with PBEsol, and then, with r²SCAN, the best at each charge that the defect held. A relaxation stops, often at its first step in the second functional, once it is predicted to gain under 4 meV more in the first or 8 meV in the second, and that gain is counted. One that runs out of steps may have up to 50 meV left. The size correction (after Kumagai and Oba) uses a static permittivity of 9 to 29 by axis. Of three sites it is on the one that is lowest at a charge of +1, by 0.73 and 1.59 eV in PBEsol. Its other charges were started only there, and on another site its levels may differ. Of the nine sites that P has, only three were calculated.", "As the Fermi level rises through the gap, the defect's charge goes from +1 to −1. (+1/−1) lies 1.29 eV above the valence-band top and 0.59 eV below the conduction-band bottom. It takes more than one electron at once (negative U), and there the charge 0 lies 0.27 eV higher.", "Counting from the valence-band top, the study from r²SCAN's energies, in the same gap, has (+1/−1) at 1.19 eV.", "At a charge of +1, it has 2 P at 1.68 Å, where P had 2 P at 2.19 Å and 1 Zn at 2.42 Å (of which 1 Zn is now 3.10 Å away), and lies 0.7 Å off the site. At a charge of −1, it has 1 P at 1.56 Å and 1 Zn at 1.99 Å, where P had 2 P at 2.19 Å and 1 Zn at 2.42 Å (of which 1 P is now 3.14 Å away), and lies 1.2 Å off the site."]}, "run_times": {"this_property": ["Our DFT code, r²SCAN single point (64 atoms, 8 k-points): 13 s on 16 vCPUs (AMD EPYC).", "Our DFT code, HSE06 single point with band energies (64 atoms, 4 k-points, bands at 1 k-point): 4.7 min on 32 vCPUs (AMD EPYC).", "Our DFT code, r²SCAN single point with band energies (64 atoms, 3×3×3 k-mesh, bands at 4 k-points): 23 s on 16 vCPUs (AMD EPYC).", "Our DFT code, r²SCAN DFPT Γ-point phonons, permittivity and Born charges with their ground state (64 atoms, 24 k-points, further k-points of its own for the field's response): 15 min on 16 vCPUs (AMD EPYC).", "Our DFT code, r²SCAN DFPT Γ-point phonons with their ground state (64 atoms, 72 k-points): 50 min on 16 vCPUs (AMD EPYC).", "pydefect, finite-size charge corrections, 15 runs: 2 to 4 s each on 4 vCPUs, summing to 42 s.", "Its runs, timed or not, include those on the perfect crystal, and the semilocal search for the defect's structures."]}}